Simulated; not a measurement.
{"formula": "ZrCu6Ga6", "space_group": "Immm", "property": "orbital make-up of the electronic states", "method": {"name": "r²SCAN, with Löwdin's projections of the states", "program": "our DFT code", "known_error": "In our tests on 61 crystals, our DFT code and VASP agreed within 0.05 eV on a centre and 1 point on a share nine times in ten, but another choice of orbitals often changes a share by 10 to 60% of itself, and typically moves a centre by 0.1 eV, or by 0.3 for an early metal's d and 0.7 for a metal's p."}, "notes": ["Our DFT code projects the states on free atoms' orbitals, made orthogonal by Löwdin's method, and our own script averages over energy, so counts and shares are approximate.", "A shell's centre is the mean energy of the middle 80% of its filled states, over all its element's atoms, and its marks are the means around their 10% and 90% points. Its count includes its share of the bonds, so a formally empty shell has one too.", "Energies are from the Fermi level, and states are counted down to −12 eV, or −17 for Zr 4d, Ga 4s and Ga 4p. A shell may have gaps between its marks, so its centre is a mean and needn't be a level. Weight in a distant band can pull a mark far out, and the centre too.", "Densities of states are of both spins, and are converged to about 5%, except beside narrow peaks and in dips. Those at the Fermi level are averaged over about 0.1 eV, so beside a steep edge they take in its tail.", "The rest of the states lies in shells that aren't named, such as most elements' outer s, or in no orbital, as between the atoms. Most metals' empty p shells aren't projected on, so their neighbours' counts and shares take in part of that weight."], "values": {"filled_shells": {"Zr 4d": {"electrons_per_atom": 3.3, "centre_eV": -2.23, "lower_mark_eV": -6.5, "upper_mark_eV": -0.3}, "Cu 3d": {"electrons_per_atom": 9.7, "centre_eV": -3.69, "lower_mark_eV": -5.0, "upper_mark_eV": -2.5}, "Ga 4s": {"electrons_per_atom": 1.2, "centre_eV": -6.85, "lower_mark_eV": -10.3, "upper_mark_eV": -2.1}, "Ga 4p": {"electrons_per_atom": 2.4, "centre_eV": -3.96, "lower_mark_eV": -8.6, "upper_mark_eV": -0.8}}, "states_at_the_fermi_level_per_eV_per_atom": 0.22, "mean_states_per_eV_per_atom_in_ranges_from_the_fermi_level": {"−1.5 to 0 eV": 0.38, "−0.3 to 0 eV": 0.26, "0 to 0.3 eV": 0.21, "0 to 1.5 eV": 0.24}, "shares_at_the_fermi_level_percent": {"Ga 4p": 42, "Zr 4d": 27, "Cu 3d": 15, "Ga 4s": 7, "the rest": 9}, "states_at_the_fermi_level_per_eV_per_atom_of_its_element": {"Zr 4d": 0.78, "Cu 3d": 0.069, "Ga 4s": 0.033, "Ga 4p": 0.2}}, "structure": {"cell": {"a": 5.124, "b": 8.285, "c": 8.51}, "sites": [["Zr", "2a", 0, 0, 0], ["Cu", "4h", 0, 0.2577, 0.5], ["Cu", "8k", 0.25, 0.25, 0.25], ["Ga", "4g", 0, 0.3457, 0], ["Ga", "4i", 0, 0, 0.3419], ["Ga", "4j", 0.5, 0, 0.173]], "relaxed_in": "r²SCAN", "starting_structure": "a calculated one from the Alexandria database"}, "ground_state": {"method": "r²SCAN", "program": "our DFT code", "energy_above_hull_meV_per_atom": 0, "magnetic_order": "none"}, "notes_on_the_results": {"notes": ["Within 1.5 eV of the Fermi level the density of states, per eV and atom and averaged over about 0.1 eV, is highest (0.61) at the lower end of that range. Within 1.5 eV of the Fermi level it is lowest (0.20) at +0.10 eV."]}, "run_times": {"this_property": ["Our DFT code, r²SCAN single point with density of states (13 atoms, 8×8×8 k-mesh, 15×15×15 k-mesh for the density of states): 57 s on 16 vCPUs (AMD EPYC)."]}}